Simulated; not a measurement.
{"series": "Fluorite oxides with 1 Sr on cation sites and 1 anion vacancy, in a cell of 32 formula units, as a (111) film at -1% strain", "what_changes": "the host", "about": "These values are gathered from the members' own records, and the series may have further members that aren't given here. A pair of members is compared in the methods that have both. The methods disagree on it if two put it in opposite orders, each by more than any stated margin, and it's otherwise too close to tell if one is within that margin. Signs are counted likewise. A percentage is null where the mean size is within the margin. Agreement between methods doesn't show that they're right.", "quantities": [{"quantity": "the monoclinic (P2₁/c) phase's energy over that of the polar phase in the film's named orientation, in meV per formula unit", "methods_and_checks": ["DFT, from structures that the learned potential PET-MAD proposed. Each semilocal functional has its own relaxations, and any other method is a single point on those of r²SCAN+rVV10. A film is a bulk cell, strained from its own composition's stress-free polar phase. This phase takes its lowest orientation on that plane in r²SCAN+rVV10, while the polar one that it's set against isn't turned. The other methods mostly keep that orientation, which needn't be their lowest. The nearest checks against measurements follow, for r²SCAN+rVV10. The tetragonal phase's energy over the monoclinic's at 0 K, against the heats of that change in hot HfO2 and ZrO2: 28% too high on 2 values (mark 30%); the change is 98% off. This missed our marks. Whether the dopants with which one lab found a high remanent polarisation (Y, La, Sr, Ba, Nd, Sm and Er) favour polar over monoclinic HfO2, at 6.25%, more than those with a low one (Al, Ga, In, Mg, Co and Ni): 42 of 42 pairs go the right way. This met our marks. The order within either group wasn't tested. Which way HfO2's phases move with more Y, Sr, Ba, Mg or Ce, against experiment: 5 of 6 go the right way. This met our marks. The wrong one is Mg's."], "members": [{"member": "Hf0.5Zr0.5O2", "note": "Its own record lists a doubt. The cell that is listed as the monoclinic phase is strongly distorted, and lies 43% of the way to the tetragonal phase. In LDA, the monoclinic phase relaxed to a structure nearer to the tetragonal phase.", "r²SCAN": 20.9, "PBEsol": 29.1, "HSE06": 9.6}, {"member": "HfO2", "note": "A cell that was begun as the Pbcn phase ended nearest to the monoclinic one, 9.2 meV per formula unit lower in r²SCAN+rVV10, and isn't counted. Its own record lists a doubt. The cell that is listed as the monoclinic phase is strongly distorted, and lies 33% of the way to the tetragonal phase.", "r²SCAN": 19.9, "PBEsol": 28.7, "LDA": 48.8, "HSE06": 4.0}, {"member": "ZrO2", "note": "No value, as the monoclinic phase relaxed to a structure nearer to the tetragonal phase."}]}, {"quantity": "the tetragonal (P4₂/nmc) phase's energy over that of the polar phase in the film's named orientation, in meV per formula unit", "methods_and_checks": ["DFT, from structures that the learned potential PET-MAD proposed. Each semilocal functional has its own relaxations, and any other method is a single point on those of r²SCAN+rVV10. A film is a bulk cell, strained from its own composition's stress-free polar phase. This phase takes its lowest orientation on that plane in r²SCAN+rVV10, while the polar one that it's set against isn't turned. The other methods mostly keep that orientation, which needn't be their lowest. The nearest checks against measurements follow, for r²SCAN+rVV10. The tetragonal phase's energy over the monoclinic's at 0 K, against the heats of that change in hot HfO2 and ZrO2: 28% too high on 2 values (mark 30%); the change is 98% off. This missed our marks. Whether the dopants with which one lab found a high remanent polarisation (Y, La, Sr, Ba, Nd, Sm and Er) favour polar over monoclinic HfO2, at 6.25%, more than those with a low one (Al, Ga, In, Mg, Co and Ni): 42 of 42 pairs go the right way. This met our marks. The order within either group wasn't tested. Which way HfO2's phases move with more Y, Sr, Ba, Mg or Ce, against experiment: 5 of 6 go the right way. This met our marks. The wrong one is Mg's."], "members": [{"member": "Hf0.5Zr0.5O2", "note": "Its own record lists a doubt. The cell that is listed as tetragonal is so only on average. It has distorted with the cell's own period, and only 44% of the Hf and Zr that could have eight bonds keep them. An undistorted tetragonal phase would lie higher.", "r²SCAN+rVV10": 29.6, "r²SCAN": 30.7, "PBEsol": 26.3, "LDA": 18.6, "HSE06": 27.1}, {"member": "HfO2", "note": "No value, as the tetragonal phase relaxed to a structure nearer to the polar phase."}, {"member": "ZrO2", "r²SCAN+rVV10": 11.1, "r²SCAN": 14.7, "PBEsol": 10.7, "LDA": -5.5, "HSE06": 15.5}], "agreement": {"margin": 2.0, "all methods": {"on_each_member's_sign": {"agree": 1, "disagree": 1}, "on_each_pair's_order": {"agree": 1, "disagree": 0}}, "r²SCAN against r²SCAN+rVV10": {"on_each_member's_sign": {"agree": 2, "disagree": 0}, "on_each_pair's_order": {"agree": 1, "disagree": 0}, "mean_difference": 2.35, "mean_absolute_difference_as_percent_of_the_mean_size": 11.5, "mean_absolute_difference_in_changes_between_members_as_percent_of_their_mean_size": 13.5}, "PBEsol against r²SCAN+rVV10": {"on_each_member's_sign": {"agree": 2, "disagree": 0}, "on_each_pair's_order": {"agree": 1, "disagree": 0}, "mean_difference": -1.85, "mean_absolute_difference_as_percent_of_the_mean_size": 9.1, "mean_absolute_difference_in_changes_between_members_as_percent_of_their_mean_size": 15.7}, "LDA against r²SCAN+rVV10": {"on_each_member's_sign": {"agree": 1, "disagree": 1}, "on_each_pair's_order": {"agree": 1, "disagree": 0}, "mean_difference": -13.8, "mean_absolute_difference_as_percent_of_the_mean_size": 67.8, "mean_absolute_difference_in_changes_between_members_as_percent_of_their_mean_size": 30.3}, "HSE06 against r²SCAN+rVV10": {"on_each_member's_sign": {"agree": 2, "disagree": 0}, "on_each_pair's_order": {"agree": 1, "disagree": 0}, "mean_difference": 0.95, "mean_absolute_difference_as_percent_of_the_mean_size": 17.0, "mean_absolute_difference_in_changes_between_members_as_percent_of_their_mean_size": 37.3}}}, {"quantity": "the best-oriented polar phase's energy over that of the polar phase in the film's named orientation, in meV per formula unit", "methods_and_checks": ["DFT, from structures that the learned potential PET-MAD proposed. Each semilocal functional has its own relaxations, and any other method is a single point on those of r²SCAN+rVV10. A film is a bulk cell, strained from its own composition's stress-free polar phase. This phase takes its lowest orientation on that plane in r²SCAN+rVV10, while the polar one that it's set against isn't turned. The other methods mostly keep that orientation, which needn't be their lowest. The nearest checks against measurements follow, for r²SCAN+rVV10. The tetragonal phase's energy over the monoclinic's at 0 K, against the heats of that change in hot HfO2 and ZrO2: 28% too high on 2 values (mark 30%); the change is 98% off. This missed our marks. Whether the dopants with which one lab found a high remanent polarisation (Y, La, Sr, Ba, Nd, Sm and Er) favour polar over monoclinic HfO2, at 6.25%, more than those with a low one (Al, Ga, In, Mg, Co and Ni): 42 of 42 pairs go the right way. This met our marks. The order within either group wasn't tested. Which way HfO2's phases move with more Y, Sr, Ba, Mg or Ce, against experiment: 5 of 6 go the right way. This met our marks. The wrong one is Mg's."], "members": [{"member": "Hf0.5Zr0.5O2", "r²SCAN+rVV10": 0.0, "r²SCAN": 0.0, "PBEsol": 0.0, "LDA": 0.0, "HSE06": 0.0}, {"member": "HfO2", "r²SCAN+rVV10": 0.0, "r²SCAN": 0.0, "PBEsol": 0.0, "LDA": 0.0, "HSE06": 0.0}, {"member": "ZrO2", "r²SCAN+rVV10": 0.0, "r²SCAN": 0.0, "PBEsol": 0.0, "LDA": 0.0, "HSE06": 0.0}], "agreement": {"margin": 2.0, "all methods": {"on_each_member's_sign": {"agree": 0, "disagree": 0, "too_close_to_tell": 3}, "on_each_pair's_order": {"agree": 0, "disagree": 0, "too_close_to_tell": 3}}, "r²SCAN against r²SCAN+rVV10": {"on_each_member's_sign": {"agree": 0, "disagree": 0, "too_close_to_tell": 3}, "on_each_pair's_order": {"agree": 0, "disagree": 0, "too_close_to_tell": 3}, "mean_difference": 0.0, "mean_absolute_difference_as_percent_of_the_mean_size": null, "mean_absolute_difference_in_changes_between_members_as_percent_of_their_mean_size": null}, "PBEsol against r²SCAN+rVV10": {"on_each_member's_sign": {"agree": 0, "disagree": 0, "too_close_to_tell": 3}, "on_each_pair's_order": {"agree": 0, "disagree": 0, "too_close_to_tell": 3}, "mean_difference": 0.0, "mean_absolute_difference_as_percent_of_the_mean_size": null, "mean_absolute_difference_in_changes_between_members_as_percent_of_their_mean_size": null}, "LDA against r²SCAN+rVV10": {"on_each_member's_sign": {"agree": 0, "disagree": 0, "too_close_to_tell": 3}, "on_each_pair's_order": {"agree": 0, "disagree": 0, "too_close_to_tell": 3}, "mean_difference": 0.0, "mean_absolute_difference_as_percent_of_the_mean_size": null, "mean_absolute_difference_in_changes_between_members_as_percent_of_their_mean_size": null}, "HSE06 against r²SCAN+rVV10": {"on_each_member's_sign": {"agree": 0, "disagree": 0, "too_close_to_tell": 3}, "on_each_pair's_order": {"agree": 0, "disagree": 0, "too_close_to_tell": 3}, "mean_difference": 0.0, "mean_absolute_difference_as_percent_of_the_mean_size": null, "mean_absolute_difference_in_changes_between_members_as_percent_of_their_mean_size": null}}}, {"quantity": "the polar phase's gap, in eV", "methods_and_checks": ["DFT, from structures that the learned potential PET-MAD proposed. Each semilocal functional has its own relaxations, and any other method is a single point on those of r²SCAN+rVV10. A film is a bulk cell, strained from its own composition's stress-free polar phase. The gap counts a defect's level. The nearest checks against measurements follow. The HSE06 gap, against a film of Hf0.5Zr0.5O2: 6% too high on 1 value (mark 10%). This met our marks."], "members": [{"member": "Hf0.5Zr0.5O2", "r²SCAN+rVV10": 4.07, "r²SCAN": 4.11, "PBEsol": 3.6, "LDA": 3.58, "HSE06": 5.18}, {"member": "HfO2", "r²SCAN+rVV10": 4.17, "r²SCAN": 4.22, "PBEsol": 3.68, "LDA": 3.65, "HSE06": 5.3}, {"member": "ZrO2", "r²SCAN+rVV10": 3.97, "r²SCAN": 4.01, "PBEsol": 3.52, "LDA": 3.5, "HSE06": 5.08}], "agreement": {"margin": 0.03, "all methods": {"on_each_member's_sign": {"agree": 3, "disagree": 0}, "on_each_pair's_order": {"agree": 3, "disagree": 0}}, "r²SCAN against r²SCAN+rVV10": {"on_each_member's_sign": {"agree": 3, "disagree": 0}, "on_each_pair's_order": {"agree": 3, "disagree": 0}, "mean_difference": 0.0433, "mean_absolute_difference_as_percent_of_the_mean_size": 1.1, "mean_absolute_difference_in_changes_between_members_as_percent_of_their_mean_size": 5.0}, "PBEsol against r²SCAN+rVV10": {"on_each_member's_sign": {"agree": 3, "disagree": 0}, "on_each_pair's_order": {"agree": 3, "disagree": 0}, "mean_difference": -0.47, "mean_absolute_difference_as_percent_of_the_mean_size": 11.5, "mean_absolute_difference_in_changes_between_members_as_percent_of_their_mean_size": 20.0}, "LDA against r²SCAN+rVV10": {"on_each_member's_sign": {"agree": 3, "disagree": 0}, "on_each_pair's_order": {"agree": 3, "disagree": 0}, "mean_difference": -0.493, "mean_absolute_difference_as_percent_of_the_mean_size": 12.1, "mean_absolute_difference_in_changes_between_members_as_percent_of_their_mean_size": 25.0}, "HSE06 against r²SCAN+rVV10": {"on_each_member's_sign": {"agree": 3, "disagree": 0}, "on_each_pair's_order": {"agree": 3, "disagree": 0}, "mean_difference": 1.12, "mean_absolute_difference_as_percent_of_the_mean_size": 27.4, "mean_absolute_difference_in_changes_between_members_as_percent_of_their_mean_size": 10.0}}}, {"quantity": "the barrier to uniform reversal by the tetragonal structure, in meV per formula unit", "methods_and_checks": ["DFT, from structures that the learned potential PET-MAD proposed. Each semilocal functional has its own relaxations, and any other method is a single point on those of r²SCAN+rVV10. A film is a bulk cell, strained from its own composition's stress-free polar phase. A barrier is its top over the starting state, so it leaves out the larger climb from any lower structure on the way. Barriers have no measured values. The nearest checks against measurements follow, for r²SCAN+rVV10. The steepest slope of a uniform reversal's energy against its polarisation, on the route where it's least, against the coercive fields along c of (111) HfO2 films with Ce, Y or Zr: 7.7 times as large on 5 values (mark 50%). This missed our marks. Films switch by nuclei and moving walls."], "members": [{"member": "Hf0.5Zr0.5O2", "r²SCAN+rVV10": 62.2, "r²SCAN": 59.4, "PBEsol": 57.2, "LDA": 55.9, "HSE06": 54.5}, {"member": "HfO2", "r²SCAN+rVV10": 69.9, "r²SCAN": 67.7, "PBEsol": 63.5, "LDA": 78.7, "HSE06": 59.1}, {"member": "ZrO2", "r²SCAN+rVV10": 44.2, "r²SCAN": 41.9, "PBEsol": 41.2, "HSE06": 38.6}]}, {"quantity": "the barrier to uniform reversal across the cation planes, in meV per formula unit", "methods_and_checks": ["DFT, from structures that the learned potential PET-MAD proposed. Each semilocal functional has its own relaxations, and any other method is a single point on those of r²SCAN+rVV10. A film is a bulk cell, strained from its own composition's stress-free polar phase. A barrier is its top over the starting state, so it leaves out the larger climb from any lower structure on the way. Barriers have no measured values. The nearest checks against measurements follow, for r²SCAN+rVV10. The steepest slope of a uniform reversal's energy against its polarisation, on the route where it's least, against the coercive fields along c of (111) HfO2 films with Ce, Y or Zr: 7.7 times as large on 5 values (mark 50%). This missed our marks. Films switch by nuclei and moving walls."], "members": [{"member": "Hf0.5Zr0.5O2", "r²SCAN+rVV10": 141.2, "r²SCAN": 152.7, "PBEsol": 143.3, "LDA": 140.2, "HSE06": 168.3}, {"member": "HfO2", "r²SCAN+rVV10": 156.2, "r²SCAN": 167.9, "PBEsol": 156.0, "LDA": 152.5, "HSE06": 179.4}, {"member": "ZrO2", "r²SCAN+rVV10": 123.1, "r²SCAN": 134.4, "PBEsol": 127.6, "LDA": 125.6, "HSE06": 153.3}], "agreement": {"margin": 2.0, "all methods": {"on_each_member's_sign": {"agree": 3, "disagree": 0}, "on_each_pair's_order": {"agree": 3, "disagree": 0}}, "r²SCAN against r²SCAN+rVV10": {"on_each_member's_sign": {"agree": 3, "disagree": 0}, "on_each_pair's_order": {"agree": 3, "disagree": 0}, "mean_difference": 11.5, "mean_absolute_difference_as_percent_of_the_mean_size": 8.2, "mean_absolute_difference_in_changes_between_members_as_percent_of_their_mean_size": 1.2}, "PBEsol against r²SCAN+rVV10": {"on_each_member's_sign": {"agree": 3, "disagree": 0}, "on_each_pair's_order": {"agree": 3, "disagree": 0}, "mean_difference": 2.13, "mean_absolute_difference_as_percent_of_the_mean_size": 1.6, "mean_absolute_difference_in_changes_between_members_as_percent_of_their_mean_size": 14.2}, "LDA against r²SCAN+rVV10": {"on_each_member's_sign": {"agree": 3, "disagree": 0}, "on_each_pair's_order": {"agree": 3, "disagree": 0}, "mean_difference": -0.733, "mean_absolute_difference_as_percent_of_the_mean_size": 1.7, "mean_absolute_difference_in_changes_between_members_as_percent_of_their_mean_size": 18.7}, "HSE06 against r²SCAN+rVV10": {"on_each_member's_sign": {"agree": 3, "disagree": 0}, "on_each_pair's_order": {"agree": 3, "disagree": 0}, "mean_difference": 26.8, "mean_absolute_difference_as_percent_of_the_mean_size": 19.1, "mean_absolute_difference_in_changes_between_members_as_percent_of_their_mean_size": 21.1}}}, {"quantity": "the barrier on the lowest free path found, in meV per formula unit", "methods_and_checks": ["DFT, from structures that the learned potential PET-MAD proposed. Each semilocal functional has its own relaxations, and any other method is a single point on those of r²SCAN+rVV10. A film is a bulk cell, strained from its own composition's stress-free polar phase. A barrier is its top over the starting state, so it leaves out the larger climb from any lower structure on the way. On a free path the rows of atoms needn't reverse in step, so its barrier depends on the cell's size. The main method is r²SCAN+rVV10. The other methods have only the saddle that is highest in the main one. Barriers have no measured values. The nearest checks against measurements follow, for r²SCAN+rVV10. The steepest slope of a uniform reversal's energy against its polarisation, on the route where it's least, against the coercive fields along c of (111) HfO2 films with Ce, Y or Zr: 7.7 times as large on 5 values (mark 50%). This missed our marks. Films switch by nuclei and moving walls."], "members": [{"member": "Hf0.5Zr0.5O2", "r²SCAN+rVV10": 40.2, "r²SCAN": 39.6, "PBEsol": 36.7, "LDA": 39.7, "HSE06": 40.1}, {"member": "HfO2", "r²SCAN+rVV10": 38.9, "r²SCAN": 38.2, "PBEsol": 35.7, "LDA": 39.2, "HSE06": 36.6}, {"member": "ZrO2", "r²SCAN+rVV10": 35.2, "r²SCAN": 33.2, "PBEsol": 32.2, "LDA": 30.5, "HSE06": 30.7}], "agreement": {"margin": 2.0, "all methods": {"on_each_member's_sign": {"agree": 3, "disagree": 0}, "on_each_pair's_order": {"agree": 2, "disagree": 0, "too_close_to_tell": 1}}, "r²SCAN against r²SCAN+rVV10": {"on_each_member's_sign": {"agree": 3, "disagree": 0}, "on_each_pair's_order": {"agree": 2, "disagree": 0, "too_close_to_tell": 1}, "mean_difference": -1.1, "mean_absolute_difference_as_percent_of_the_mean_size": 2.9, "mean_absolute_difference_in_changes_between_members_as_percent_of_their_mean_size": 28.0}, "PBEsol against r²SCAN+rVV10": {"on_each_member's_sign": {"agree": 3, "disagree": 0}, "on_each_pair's_order": {"agree": 2, "disagree": 0, "too_close_to_tell": 1}, "mean_difference": -3.23, "mean_absolute_difference_as_percent_of_the_mean_size": 8.5, "mean_absolute_difference_in_changes_between_members_as_percent_of_their_mean_size": 10.0}, "LDA against r²SCAN+rVV10": {"on_each_member's_sign": {"agree": 3, "disagree": 0}, "on_each_pair's_order": {"agree": 2, "disagree": 0, "too_close_to_tell": 1}, "mean_difference": -1.63, "mean_absolute_difference_as_percent_of_the_mean_size": 4.8, "mean_absolute_difference_in_changes_between_members_as_percent_of_their_mean_size": 100.0}, "HSE06 against r²SCAN+rVV10": {"on_each_member's_sign": {"agree": 3, "disagree": 0}, "on_each_pair's_order": {"agree": 2, "disagree": 0, "too_close_to_tell": 1}, "mean_difference": -2.3, "mean_absolute_difference_as_percent_of_the_mean_size": 6.0, "mean_absolute_difference_in_changes_between_members_as_percent_of_their_mean_size": 88.0}}}, {"quantity": "the polarisation that reverses by the tetragonal structure, in μC/cm²", "methods_and_checks": ["DFT, from structures that the learned potential PET-MAD proposed. Each semilocal functional has its own relaxations, and any other method is a single point on those of r²SCAN+rVV10. A film is a bulk cell, strained from its own composition's stress-free polar phase. The nearest checks against measurements follow, for r²SCAN+rVV10. The polarisation by the tetragonal route, against spontaneous ones inferred from Y-doped HfO2 films: 12% off on 3 values (mark 20%). This met our marks. That polarisation, against √3 times the remanent one of (111) HfO2 films with Ce, Y or Zr: 2.1 times as large on 5 values (mark 20%); the changes are 46% off; 2 of 2 go the right way. This missed our marks. A remanent value counts only the part of a film that is polar and switches."], "members": [{"member": "Hf0.5Zr0.5O2", "r²SCAN+rVV10": 50.7, "r²SCAN": 49.0, "PBEsol": 51.2, "LDA": 53.0}, {"member": "HfO2", "r²SCAN+rVV10": 51.2, "r²SCAN": 49.6, "PBEsol": 51.5, "LDA": 53.8}, {"member": "ZrO2", "r²SCAN+rVV10": 50.3, "r²SCAN": 48.5, "PBEsol": 50.9, "LDA": 52.4}], "agreement": {"margin": 0.3, "all methods": {"on_each_member's_sign": {"agree": 3, "disagree": 0}, "on_each_pair's_order": {"agree": 1, "disagree": 0, "too_close_to_tell": 2}}, "r²SCAN against r²SCAN+rVV10": {"on_each_member's_sign": {"agree": 3, "disagree": 0}, "on_each_pair's_order": {"agree": 3, "disagree": 0}, "mean_difference": -1.7, "mean_absolute_difference_as_percent_of_the_mean_size": 3.4, "mean_absolute_difference_in_changes_between_members_as_percent_of_their_mean_size": 22.2}, "PBEsol against r²SCAN+rVV10": {"on_each_member's_sign": {"agree": 3, "disagree": 0}, "on_each_pair's_order": {"agree": 1, "disagree": 0, "too_close_to_tell": 2}, "mean_difference": 0.467, "mean_absolute_difference_as_percent_of_the_mean_size": 0.9, "mean_absolute_difference_in_changes_between_members_as_percent_of_their_mean_size": 33.3}, "LDA against r²SCAN+rVV10": {"on_each_member's_sign": {"agree": 3, "disagree": 0}, "on_each_pair's_order": {"agree": 3, "disagree": 0}, "mean_difference": 2.33, "mean_absolute_difference_as_percent_of_the_mean_size": 4.6, "mean_absolute_difference_in_changes_between_members_as_percent_of_their_mean_size": 55.6}}}, {"quantity": "the polarisation that reverses across the cation planes, in μC/cm²", "methods_and_checks": ["DFT, from structures that the learned potential PET-MAD proposed. Each semilocal functional has its own relaxations, and any other method is a single point on those of r²SCAN+rVV10. A film is a bulk cell, strained from its own composition's stress-free polar phase. The nearest checks against measurements follow, for r²SCAN+rVV10. The polarisation by the tetragonal route, against spontaneous ones inferred from Y-doped HfO2 films: 12% off on 3 values (mark 20%). This met our marks. That polarisation, against √3 times the remanent one of (111) HfO2 films with Ce, Y or Zr: 2.1 times as large on 5 values (mark 20%); the changes are 46% off; 2 of 2 go the right way. This missed our marks. A remanent value counts only the part of a film that is polar and switches."], "members": [{"member": "Hf0.5Zr0.5O2", "r²SCAN+rVV10": 64.1, "r²SCAN": 65.3, "PBEsol": 64.1, "LDA": 64.0}, {"member": "HfO2", "r²SCAN+rVV10": 64.8, "r²SCAN": 66.0, "PBEsol": 64.8, "LDA": 64.4}, {"member": "ZrO2", "r²SCAN+rVV10": 63.3, "r²SCAN": 64.6, "PBEsol": 63.5, "LDA": 63.5}], "agreement": {"margin": 0.3, "all methods": {"on_each_member's_sign": {"agree": 3, "disagree": 0}, "on_each_pair's_order": {"agree": 3, "disagree": 0}}, "r²SCAN against r²SCAN+rVV10": {"on_each_member's_sign": {"agree": 3, "disagree": 0}, "on_each_pair's_order": {"agree": 3, "disagree": 0}, "mean_difference": 1.23, "mean_absolute_difference_as_percent_of_the_mean_size": 1.9, "mean_absolute_difference_in_changes_between_members_as_percent_of_their_mean_size": 6.7}, "PBEsol against r²SCAN+rVV10": {"on_each_member's_sign": {"agree": 3, "disagree": 0}, "on_each_pair's_order": {"agree": 3, "disagree": 0}, "mean_difference": 0.0667, "mean_absolute_difference_as_percent_of_the_mean_size": 0.1, "mean_absolute_difference_in_changes_between_members_as_percent_of_their_mean_size": 13.3}, "LDA against r²SCAN+rVV10": {"on_each_member's_sign": {"agree": 3, "disagree": 0}, "on_each_pair's_order": {"agree": 3, "disagree": 0}, "mean_difference": -0.1, "mean_absolute_difference_as_percent_of_the_mean_size": 0.4, "mean_absolute_difference_in_changes_between_members_as_percent_of_their_mean_size": 40.0}}}]}